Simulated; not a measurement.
{"formula": "Y3NiSi3", "space_group": "Imm2", "property": "magnetic ground state among collinear orders", "method": {"name": "r²SCAN", "program": "dft", "known_error": "On metals with no moment on V to Ni or in an f shell in our tests, it told rightly whether a magnet has a net moment or is an antiferromagnet in 4 of 7, gave moments to 7 of 18 that have no magnetic order, and made weak magnets' moments several times too large. Its competing phases and elements may have used any of our builds. Put on one zero, their energies agreed within 0.13 meV per atom in nine of ten, but about one magnetic run in fifty ended in another state."}, "notes": ["The moments are spins alone, and a site's is that within a sphere whose radius is about 0.4 of its atom's shortest bond.", "A label such as Y1 counts that element's sites, in the structure's order.", "The polarisation is averaged over about 0.1 eV."], "caution": "Some of these results are doubtful; see the notes after them.", "structure": {"cell": {"a": 3.928, "b": 4.15, "c": 17.479}, "sites": [["Y", "2a", 0, 0, 0], ["Y", "2a", 0, 0, 0.3665], ["Y", "2b", 0, 0.5, 0.6793], ["Ni", "2b", 0, 0.5, 0.1147], ["Si", "2a", 0, 0, 0.5452], ["Si", "2a", 0, 0, 0.8248], ["Si", "2b", 0, 0.5, 0.2405]], "relaxed_in": "r²SCAN", "starting_structure": "a calculated one from the Materials Project"}, "values": {"magnetic_order": "ferromagnetic", "kind_of_order_is_decided_in_this_method": false, "net_moment_μB_per_formula_unit": 0.79, "magnetisation_T": 0.065, "site_moments_μB": {"Y1": 0.11, "Y2": 0.11, "Y3": 0.06, "Ni": -0.04}, "spin_polarisation_at_fermi_level_percent": 20, "list_of_orders": [{"order": "parallel spins", "energy_meV_per_magnetic_atom": 0}, {"order": "no moments", "energy_meV_per_magnetic_atom": 10.1}]}, "ground_state": {"method": "r²SCAN", "program": "dft", "energy_above_hull_meV_per_atom": 52}, "notes_on_the_results": {"notes": ["By their coarse meshes of k-points, the list's energies can be several meV off.", "The crystal lies 52 meV per atom above another structure of this formula, one from our own calculations in space group C2/m.", "The magnetic order is undecided, since the lowest states are too close to rank with confidence. One of them has a net moment of 0.4 μB per formula unit, and the values are for another. DFT often gives a metal weak moments that the real one lacks, so this one's may not be real.", "No state is clearly lower than this one, of those found from seven collinear starts. The list's distances and energies, per magnetic atom, are from rougher runs with fewer k-points, on the structure relaxed from parallel spins. With the two compared states relaxed and with the full k-points, the best other state lies 8.0 meV per magnetic atom higher. Most of the moment lies outside the spheres of the atoms that count as magnetic, so these energies aren't couplings between those atoms' spins. One rougher run, whose opposed spins are slight within the atomic spheres, ended 0.4 meV per magnetic atom above parallel spins, and isn't counted among the other states. So parallel spins may lead by less or not at all. The atoms that count as magnetic here are 2/3 of the Y."]}}